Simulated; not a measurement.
{"formula": "SrSn4(PO4)6", "space_group": "R-3", "property": "electric field gradients and quadrupole couplings", "method": {"name": "r²SCAN", "program": "dft", "known_error": "In our tests on 74 crystals, 83 quadrupole couplings of various elements lay typically 10% from the measured ones, and within 25% four times in five, though small ones can be far off."}, "notes": ["The gradients are for atoms at rest. Vzz is the tensor's principal value of largest size. A coupling is the size of eQVzz/h, for the isotope's tabulated quadrupole moment Q (Stone, IAEA, INDC(NDS)-0833, 2021). A site's number counts its element's sites in the structure's order.", "Spin–orbit coupling is left out, which can move the gradients at and beside Sn. In our tests it moved some heavy elements' by next to nothing, and Bi's in Bi₂Se₃ by over half.", "The remaining notes are on the crystal's structure and ground state.", "The gap in r²SCAN is typically 20 to 30% too narrow, by our tests."], "values": {"sites": {"Sr": {"Vzz_1e21_V_per_m2": -11.6, "asymmetry": 0.0, "isotope": "87Sr", "quadrupole_coupling_size_MHz": 85.3, "highest_NQR_line_MHz": 14.2}, "Sn1": {"Vzz_1e21_V_per_m2": -3.02, "asymmetry": 0.0}, "Sn2": {"Vzz_1e21_V_per_m2": 0.072, "asymmetry": 0.0}, "P": {"Vzz_1e21_V_per_m2": -1.18, "asymmetry": 0.57}, "O1": {"Vzz_1e21_V_per_m2": 12.5, "asymmetry": 0.2, "Vzz_axis": "towards a neighbouring P", "isotope": "17O", "quadrupole_coupling_size_MHz": 7.73, "highest_NQR_line_MHz": 2.3}, "O2": {"Vzz_1e21_V_per_m2": 10.7, "asymmetry": 0.54, "Vzz_axis": "at 17° to its shortest bond (to P)", "isotope": "17O", "quadrupole_coupling_size_MHz": 6.61, "highest_NQR_line_MHz": 1.89}, "O3": {"Vzz_1e21_V_per_m2": 11.9, "asymmetry": 0.27, "Vzz_axis": "at 14° to its shortest bond (to P)", "isotope": "17O", "quadrupole_coupling_size_MHz": 7.35, "highest_NQR_line_MHz": 2.17}, "O4": {"Vzz_1e21_V_per_m2": 10.6, "asymmetry": 0.45, "Vzz_axis": "at 15° to its shortest bond (to P)", "isotope": "17O", "quadrupole_coupling_size_MHz": 6.53, "highest_NQR_line_MHz": 1.89}}}, "structure": {"cell": {"a": 8.338, "c": 23.307}, "sites": [["Sr", "3a", 0, 0, 0], ["Sn", "6c", 0, 0, 0.1481], ["Sn", "6c", 0, 0, 0.3493], ["P", "18f", 0.0011, 0.2901, 0.7488], ["O", "18f", 0.009, 0.8023, 0.194], ["O", "18f", 0.0349, 0.2001, 0.0889], ["O", "18f", 0.0846, 0.2255, 0.3994], ["O", "18f", 0.0895, 0.2326, 0.7007]], "relaxed_in": "r²SCAN", "starting_structure": "a guess, made by putting other elements into another crystal's structure, and relaxing or resizing it with learned potentials"}, "ground_state": {"method": "r²SCAN", "program": "dft", "energy_above_hull_meV_per_atom": 0, "magnetic_order": "none"}, "notes_on_the_results": {"notes": ["By Löwdin's projections, O1's p orbital along the axis of Vzz holds 1.51 electrons, and the two across it 1.82 each on average; O2's p orbital along the axis of Vzz holds 1.52 electrons, and the two across it 1.79 each on average; O3's p orbital along the axis of Vzz holds 1.51 electrons, and the two across it 1.81 each on average. These counts move charge from anions to cations, so they compare only between sites with like neighbours, and to about 0.03 electron. In our tests such counts followed large changes of a gradient, but not always those of about 10%."]}, "run_times": {"this_property": ["r²SCAN single point with electric field gradients (35 atoms, 98 k-points): 11 s on 16 vCPUs (AMD EPYC).", "r²SCAN single point (35 atoms, 98 k-points): 15 s on 16 vCPUs (AMD EPYC).", "Together these used 6.9 vCPU-minutes."]}}